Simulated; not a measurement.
{"formula": "Ba3Er2P4S16", "space_group": "Pbcn", "property": "relaxed structure and ground state", "method": {"name": "LAK", "program": "VASP 6.6.1", "in_general": "The crystal is relaxed with density functional theory in VASP, a plane-wave PAW code, using LAK, a meta-GGA functional, with spin. DFT starts from a learned potential's guess (PET-MAD or PET-OMat) where that lies near the starting structure, and from the starting structure too where the guess goes far. A few collinear magnetic orders are tried wherever a moment survives, and the relaxation keeps the starting symmetry unless such an order lowers it. All this is at 0 K, for perfectly ordered crystals, without zero-point energy, spin–orbit coupling, a Hubbard U or long-range dispersion forces. VASP gives the energies, forces and stresses, and our own optimiser moves the atoms and the cell, with the stress corrected for the finite cutoff.", "caveats": ["Holding 4f in the core can leave false steps in formation energy against La and Lu, which keep it in the valence. We haven't measured them in LAK. A frozen 4f shell overstates the lanthanides' contraction. In our r²SCAN tests against measured cells, insulators' volumes were typically 2% too large with Pr or Nd and 1 to 2% too small with Dy to Tm, against 0.5% too large with Y, La or Lu.", "Our PAW files hold the 4f electrons of Er in the core, as those of a trivalent ion, so its 4f moments and levels are left out unless a method treats that shell by name."]}, "notes": ["Er is calculated as trivalent, with its 4f electrons held in the core, so their moment and levels are left out.", "Holding 4f in the core can leave false steps in formation energy against La and Lu, which keep it in the valence. We haven't measured them in LAK. A frozen 4f shell overstates the lanthanides' contraction. In our r²SCAN tests against measured cells, insulators' volumes were typically 2% too large with Pr or Nd and 1 to 2% too small with Dy to Tm, against 0.5% too large with Y, La or Lu."], "values": {"volume_Å3_per_atom": 25.75, "density_g_per_cm3": 3.57, "formation_energy_eV_per_atom": -1.379, "band_gap_eV": 2.97, "least_direct_gap_eV": 2.99, "magnetic_order_without_4f_moments": "none"}, "structure": {"cell": {"a": 19.431, "b": 10.394, "c": 12.75}, "sites": [["Ba", "4c", 0, 0.118, 0.25], ["Ba", "8d", 0.2263, 0.211, 0.6097], ["Er", "8d", 0.074, 0.371, 0.8875], ["P", "8d", 0.1021, 0.493, 0.1405], ["P", "8d", 0.1309, 0.0635, 0.9509], ["S", "8d", 0.0171, 0.3871, 0.0979], ["S", "8d", 0.0331, 0.1211, 0.9143], ["S", "8d", 0.0685, 0.3241, 0.6708], ["S", "8d", 0.1466, 0.0702, 0.1108], ["S", "8d", 0.1495, 0.1136, 0.394], ["S", "8d", 0.1502, 0.4317, 0.2698], ["S", "8d", 0.1663, 0.4976, 0.5156], ["S", "8d", 0.1907, 0.2082, 0.8852]], "relaxed_in": "LAK", "starting_structure": "a measured one from the Crystallography Open Database", "before_relaxation": {"space_group": "Pbcn", "cell": {"a": 19.078, "b": 10.241, "c": 12.568}, "sites": [["Ba", "4c", 0, 0.1194, 0.25], ["Ba", "8d", 0.2274, 0.2111, 0.6118], ["Er", "8d", 0.0734, 0.3715, 0.8872], ["P", "8d", 0.1023, 0.4947, 0.1401], ["P", "8d", 0.1311, 0.062, 0.9516], ["S", "8d", 0.0155, 0.3874, 0.0987], ["S", "8d", 0.0315, 0.1196, 0.9151], ["S", "8d", 0.0689, 0.3196, 0.6696], ["S", "8d", 0.1469, 0.0697, 0.1135], ["S", "8d", 0.15, 0.1176, 0.3943], ["S", "8d", 0.1518, 0.4326, 0.2702], ["S", "8d", 0.1676, 0.4948, 0.5137], ["S", "8d", 0.192, 0.2083, 0.8853]]}}, "measured": ["The calculation began from the structure of COD 4000671 (Klawitter et al., Chemistry of Materials, 2005, doi:10.1021/cm051860n)."], "notes_on_the_results": {"notes": ["Relaxed Ba₃Er₂P₄S₁₆: space group Pbcn, 100 atoms in the primitive cell, 25.75 Å³ per atom, 3.57 g/cm³", "Neighbours: Ba1 has 8 S at 3.31 to 3.44 Å [distorted BaS₈ cube]. Ba2 has 9 S at 3.27 to 3.58 Å. Er has 8 S at 2.74 to 3.08 Å. P1 and P2 have 4 S at 2.00 to 2.08 Å. S1 and S3 have 1 P at 2.05 to 2.06 Å, 2 Er at 2.81 to 3.08 Å and 1 Ba at 3.37 to 3.42 Å. S2 and S6 have 1 P at 2.00 to 2.05 Å, 1 Er at 2.74 to 2.94 Å and 1 Ba at 3.31 to 3.48 Å. S4 has 1 P at 2.06 Å and 3 Ba (1 at 3.31, 1 at 3.36 and 1 at 3.39 Å). S5 has 1 P at 2.01 Å and 2 Ba at 3.29 and 3.44 Å. S7 and S8 have 1 P at 2.03 to 2.08 Å, 1 Er at 2.78 to 2.83 Å and 2 Ba at 3.27 to 3.58 Å. The shortest Ba–P distance is 3.93 Å.", "Formation energy: −1.379 eV per atom, from bcc Ba (space group Im-3m), hcp Er (space group P6_3/mmc, with weak ferromagnetic 5d moments in LAK), black P (space group Cmce; measured enthalpies usually start from red P or else from white P, which lies higher) and orthorhombic S₈ (space group Fddd).", "Magnetism: no moments survive from a start with parallel spins. Er's 4f moment is left out, since its 4f electrons are held in the core.", "Band gap (LAK): 2.97 eV, indirect, from Γ to a point near k = (0, 0.38, 0.28). At their nearest, the two edges' k-points lie 0.27 Å⁻¹ apart. The least direct gap is 2.99 eV, at a point near k = (0, 0, 0.2). Here k is in the reciprocal axes of the conventional cell."]}, "run_times": {"this_calculation": ["The learned potential PET-OMat, first guess at the structure, which DFT may not use (100 atoms): 16 s on 4 vCPUs (AMD EPYC).", "VASP, LAK single point, 2 runs (100 atoms): 51 min (12 k-points) and 57 min (4 k-points, spin-polarised, light settings) on 16 vCPUs (AMD EPYC).", "The learned potential PET-OMat, finite-difference Hessian to precondition DFT's relaxation (100 atoms): 41 s on 4 vCPUs (AMD EPYC).", "VASP, LAK relaxation (100 atoms, 4 k-points, 4 steps): 69 min on 32 vCPUs (AMD EPYC).", "VASP, LAK single point with band energies, unfinished (100 atoms, 4 k-points): 6.0 h on 16 vCPUs (AMD EPYC).", "VASP, LAK single point with band energies (100 atoms, 12 k-points, bands at 57 k-points): 3.3 h on 32 vCPUs (Intel Xeon).", "Together these used 266 vCPU-hours."]}}